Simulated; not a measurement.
{"formula": "Ca2ScPaS6", "space_group": "P2_1/c", "property": "electric field gradients and quadrupole couplings", "method": {"name": "r²SCAN", "program": "dft", "known_error": "In our tests on 74 crystals, 83 quadrupole couplings of various elements lay typically 10% from the measured ones, and within 25% four times in five, though small ones can be far off."}, "notes": ["The gradients are for atoms at rest. Vzz is the tensor's principal value of largest size. A coupling is the size of eQVzz/h, for the isotope's tabulated quadrupole moment Q (Stone, IAEA, INDC(NDS)-0833, 2021). A site's number counts its element's sites in the structure's order. The gradients are calculated with harder PAW data than usual, which can change the gradients at elements other than Pa by about a tenth.", "Spin–orbit coupling is left out, which can move the gradients at and beside Pa. In our tests it moved some heavy elements' by next to nothing, and Bi's in Bi₂Se₃ by over half.", "The remaining notes are on the crystal's structure and ground state.", "Few compounds of Pa have been made, so a missing competing phase is likelier than usual.", "The gap in r²SCAN is typically 20 to 30% too narrow, by our tests.", "With spin–orbit coupling a gap in r²SCAN is usually too narrow, so it needn't be nearer the real one than the gap without."], "caution": "Some of these results are doubtful; see the notes after them.", "structure": {"cell": {"a": 6.643, "b": 7.172, "c": 11.729, "beta": 123.44}, "sites": [["Ca", "4e", 0.2135, 0.0886, 0.7457], ["Sc", "2a", 0, 0, 0], ["Pa", "2d", 0.5, 0, 0.5], ["S", "4e", 0.1159, 0.193, 0.4344], ["S", "4e", 0.2452, 0.6889, 0.432], ["S", "4e", 0.3754, 0.0434, 0.246]], "relaxed_in": "r²SCAN", "starting_structure": "a calculated one from the Alexandria database"}, "values": {"sites": {"Ca": {"Vzz_1e21_V_per_m2": -1.9, "asymmetry": 0.74, "isotope": "43Ca", "quadrupole_coupling_size_MHz": 1.88, "highest_NQR_line_MHz": 0.378}, "Sc": {"Vzz_1e21_V_per_m2": -0.97, "asymmetry": 0.56, "isotope": "45Sc", "quadrupole_coupling_size_MHz": 5.15, "highest_NQR_line_MHz": 1.07}, "Pa": {"Vzz_1e21_V_per_m2": -9.51, "asymmetry": 0.49, "Vzz_axis": "at 41° to its shortest bond (to S)"}, "S1": {"Vzz_1e21_V_per_m2": -1.97, "asymmetry": 0.57, "isotope": "33S", "quadrupole_coupling_size_MHz": 3.31, "highest_NQR_line_MHz": 1.74}, "S2": {"Vzz_1e21_V_per_m2": -1.6, "asymmetry": 0.92, "isotope": "33S", "quadrupole_coupling_size_MHz": 2.68, "highest_NQR_line_MHz": 1.52}, "S3": {"Vzz_1e21_V_per_m2": -1.32, "asymmetry": 0.62, "isotope": "33S", "quadrupole_coupling_size_MHz": 2.21, "highest_NQR_line_MHz": 1.17}}}, "ground_state": {"method": "r²SCAN", "program": "dft", "energy_above_hull_meV_per_atom": 11, "magnetic_order": "none"}, "notes_on_the_results": {"notes": ["Where the asymmetry is near 1, Vzz's sign and axis say little."]}, "run_times": {"this_property": ["r²SCAN single point with electric field gradients (20 atoms, 90 k-points, 800 eV cutoff): 42 s on 16 vCPUs (Intel Xeon)."]}}